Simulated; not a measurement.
{"material": "amorphous SiO₂/largely crystalline HfO₂ with an oxide layer of 50% Ba and 50% Ca", "family": "dipole layers between amorphous silica and largely crystalline hafnia", "design": {"dopant": "Ca", "codopant": "Ba", "share": 50}, "added_cations_1e14_per_cm2": {"Ba": 3.63, "Ca": 3.63}, "method": "Learned potentials made this structure. NEP89 quenched the two films, and PET-MAD relaxed them, and then, with every mass set to 25 u, melted the middle of the stack at 5000 K, held it at 3200 K for 4.5 ps, cooled it to 1400 K in 9 ps and then to 100 K, and relaxed it. r²SCAN at 500 eV (PAW, Γ point, dipole correction) then relaxed it for up to 12 steps, towards 0.12 eV/Å. Atoms tagged 0 stayed where the potentials put them, and those tagged 2 moved as one body. The undoped stacks' and crystalline oxides' values were calculated beforehand in the DFT code, with the same PAW files. A threshold shift is the vacuum step of a blank, which is the same stack with a layer of HfO₂, less this stack's.", "check_against_measurements": "This method missed its check: for six elements, differences between mean shifts were 0.32 V off, where 0.25 was allowed and predicting no change gives 0.44. That supports a large change's direction, and not its size. The other quantities are unchecked. No measured shift was compared for Ba. No measured shift was compared for Ca.", "limits": "There is no silicon channel, gate metal or fixed charge, and the layer was put at the interface by hand. The potentials have no explicit long-range electrostatics. PET-MAD's energies favour large dipoles more than r²SCAN's do, so it probably exaggerates differences between layers. The slab's free faces can set its gap. The melt's height is fixed by an assumed volume for each oxide, which the added thickness mostly repeats.", "note": "This is one small glass. Its step scatters from glass to glass by 0.6 to 1.2 V, depending on the layer, so only the mean of many is a prediction. A state's shares are as the DFT code divides it among the atoms, and another division would give other shares.", "zero_of_the_shifts": "The blank only adds HfO₂ to HfO₂, which should shift nothing, yet its vacuum step lies 0.26 ± 0.05 V from that of the stack with no layer, for an unknown cause. So the zero of these shifts is unsure by about that much, and those from the blank were mostly more negative than the measured ones.", "threshold_shift_of_all_cells_V": {"mean": -1.093, "standard_error": 0.077, "cells": 128, "mean_from_the_stack_with_no_layer": -0.828}, "r2SCAN": {"vacuum_step_hafnia_less_silica_eV": 0.717, "slab_gap_eV": 3.097, "highest_filled_state_shares": {"Si": 0.0, "O": 0.93, "Hf": 0.04, "Ba": 0.03, "Ca": 0.0}, "lowest_empty_state_shares": {"Si": 0.29, "O": 0.66, "Hf": 0.0, "Ba": 0.01, "Ca": 0.03}, "threshold_shift_V": -1.965, "largest_force_left_eV_per_angstrom": 0.12, "dopants": {"Ba": {"effective_coordination_number": 4.52, "oxygen_bond_angstrom": 2.629, "share_of_its_oxygens_on_Si": 0.62, "share_of_its_oxygens_on_Hf": 0.38}, "Ca": {"effective_coordination_number": 4.68, "oxygen_bond_angstrom": 2.314, "share_of_its_oxygens_on_Si": 0.67, "share_of_its_oxygens_on_Hf": 0.44}}, "Si_O_Si_bridges": 42, "oxygens_on_one_Si": 12, "O_O_bonds": 0}, "structure_from_the_learned_potentials": {"cell_angstrom": [10.5, 10.5, 29.0], "elements": "Si O O O O O O Si O Si O O Si O Si Si O O O O O O O Si O Si Si Si O Si O O Si O Si O O O Si Si O O O O O O Si Si O O O O O O Si Si O O O O O Si Si O O O O Si O Si O Si Hf O O Hf O O Hf Hf Hf O O Hf O O Hf O O O O O O Hf Hf O O Hf O O O O O O O O Hf O O Hf O O Hf Hf O O Hf O O O O O O Hf O Hf O O O Hf O O O Hf Hf Hf Hf O O O O O Hf Hf Ba O Ba O Ba O Ca Ca O O Ba Ca Ca O O O", "tags": "1110101010101110100110010101011000111110100101100001110011010011010000012111122211122211212122121112111211122212212212112221211112122121212122221111111111111111", "positions_angstrom": [[5.794, 4.405, 12.882], [1.65, 0.66, 11.635], [9.382, 5.204, 12.831], [4.388, 4.452, 6.18], [2.339, 8.518, 11.95], [7.135, 4.186, 6.112], [2.477, 3.211, 11.828], [8.097, 5.47, 6.488], [6.466, 3.165, 12.06], [2.338, 1.19, 5.924], [6.441, 1.601, 9.868], [5.652, 2.505, 7.557], [5.409, 7.876, 9.782], [6.73, 6.919, 9.95], [8.175, 5.911, 12.073], [0.326, 8.301, 8.549], [8.19, 9.89, 10.336], [5.387, 7.601, 8.157], [7.51, 8.94, 7.09], [1.226, 9.726, 13.96], [2.708, 3.605, 16.283], [2.685, 3.723, 7.892], [7.8, 0.941, 7.681], [2.867, 4.796, 12.279], [9.202, 10.196, 5.535], [7.149, 1.871, 11.336], [0.176, 9.542, 5.866], [1.884, 2.198, 16.301], [9.549, 5.746, 5.787], [2.912, 1.674, 11.341], [8.475, 7.526, 11.9], [5.148, 8.707, 5.895], [6.307, 1.23, 8.329], [0.181, 9.492, 7.481], [1.255, 9.708, 12.365], [4.46, 4.887, 12.062], [9.622, 7.961, 9.548], [4.01, 7.231, 10.244], [7.249, 5.535, 9.216], [5.132, 10.328, 6.152], [0.535, 2.05, 15.476], [1.743, 5.409, 5.952], [5.978, 4.854, 8.393], [2.372, 5.16, 13.727], [0.517, 6.892, 7.759], [3.318, 1.846, 9.76], [2.502, 7.474, 10.713], [0.481, 6.482, 6.185], [0.49, 7.967, 5.399], [2.345, 2.781, 5.466], [3.814, 0.568, 5.606], [5.456, 9.252, 10.684], [1.671, 8.249, 9.503], [8.037, 5.065, 10.578], [2.765, 4.144, 6.322], [6.256, 7.944, 6.827], [6.748, 5.749, 12.789], [2.11, 5.907, 11.184], [8.501, 5.274, 8.063], [4.182, 0.896, 11.961], [6.557, 0.323, 5.489], [7.849, 10.387, 6.42], [5.329, 10.199, 12.073], [10.327, 9.376, 11.666], [1.267, 0.123, 5.294], [0.824, 2.442, 9.332], [5.297, 0.058, 7.777], [2.272, 2.344, 8.637], [1.971, 1.234, 7.507], [5.749, 4.013, 7.003], [7.004, 6.656, 6.208], [9.024, 8.699, 10.906], [10.017, 2.219, 23.27], [4.638, 0.409, 19.844], [7.159, 3.922, 20.038], [0.707, 5.752, 19.632], [9.652, 9.37, 17.991], [3.619, 3.968, 23.697], [2.176, 7.467, 22.175], [4.767, 5.716, 23.263], [3.204, 3.982, 18.373], [7.045, 9.155, 17.92], [4.414, 5.56, 17.826], [10.015, 5.719, 23.279], [6.017, 5.717, 21.678], [6.059, 0.466, 23.645], [0.383, 2.186, 19.587], [9.928, 4.166, 19.456], [8.867, 7.47, 23.706], [1.661, 2.164, 18.003], [8.87, 0.475, 23.705], [1.896, 0.458, 19.987], [8.868, 3.967, 23.701], [4.766, 9.214, 23.269], [0.512, 9.205, 19.537], [0.766, 9.212, 21.694], [6.996, 2.247, 17.978], [8.326, 3.843, 18.192], [9.928, 7.277, 19.366], [0.81, 3.97, 23.644], [7.155, 7.536, 20.035], [3.318, 7.441, 16.036], [8.902, 4.285, 16.392], [3.294, 9.215, 21.881], [1.918, 7.499, 20.027], [1.809, 9.203, 17.978], [3.204, 7.488, 18.018], [8.546, 2.22, 21.882], [0.81, 0.469, 23.644], [7.432, 7.469, 22.172], [9.87, 0.442, 19.864], [3.618, 7.467, 23.696], [10.017, 9.218, 23.281], [5.839, 5.722, 19.527], [8.545, 9.221, 21.894], [3.291, 5.717, 21.88], [8.349, 0.474, 18.218], [0.773, 2.218, 21.688], [1.931, 3.94, 20.019], [7.146, 0.447, 19.957], [0.765, 5.722, 21.692], [3.297, 2.216, 21.887], [6.06, 3.974, 23.644], [5.731, 2.213, 19.582], [3.619, 0.465, 23.7], [5.754, 9.182, 19.532], [9.52, 2.119, 18.084], [4.36, 9.305, 17.883], [2.711, 0.756, 16.234], [7.433, 0.47, 22.177], [1.82, 5.748, 17.985], [8.544, 5.72, 21.891], [6.058, 7.463, 23.64], [8.37, 7.59, 18.096], [7.43, 3.97, 22.172], [3.192, 0.407, 18.36], [4.765, 2.217, 23.276], [8.429, 0.362, 16.097], [6.019, 2.223, 21.693], [7.342, 5.755, 18.147], [0.809, 7.469, 23.653], [6.02, 9.213, 21.687], [2.181, 3.967, 22.171], [2.182, 0.466, 22.173], [0.16, 5.666, 15.251], [8.846, 7.425, 16.206], [7.151, 8.925, 15.079], [6.71, 0.587, 12.281], [8.291, 2.591, 14.763], [8.715, 2.154, 11.211], [3.304, 9.369, 14.902], [9.718, 0.884, 9.753], [4.215, 2.205, 18.163], [5.588, 4.061, 14.408], [10.494, 4.359, 10.561], [3.983, 5.28, 15.419], [0.16, 10.275, 15.973], [5.066, 9.381, 13.423], [4.651, 7.423, 19.552], [4.666, 4.019, 19.828]]}, "structure_after_r2SCAN": {"cell_angstrom": [10.5, 10.5, 29.0], "elements": "Si O O O O O O Si O Si O O Si O Si Si O O O O O O O Si O Si Si Si O Si O O Si O Si O O O Si Si O O O O O O Si Si O O O O O O Si Si O O O O O Si Si O O O O Si O Si O Si Hf O O Hf O O Hf Hf Hf O O Hf O O Hf O O O O O O Hf Hf O O Hf O O O O O O O O Hf O O Hf O O Hf Hf O O Hf O O O O O O Hf O Hf O O O Hf O O O Hf Hf Hf Hf O O O O O Hf Hf Ba O Ba O Ba O Ca Ca O O Ba Ca Ca O O O", "tags": "1110101010101110100110010101011000111110100101100001110011010011010000012111122211122211212122121112111211122212212212112221211112122121212122221111111111111111", "positions_angstrom": [[5.738, 4.386, 12.74], [1.646, 0.585, 11.486], [9.342, 5.21, 12.771], [4.388, 4.452, 6.18], [2.268, 8.418, 11.877], [7.135, 4.186, 6.112], [2.438, 3.167, 11.73], [8.097, 5.47, 6.488], [6.519, 3.157, 12.012], [2.338, 1.19, 5.924], [6.442, 1.612, 9.86], [5.652, 2.505, 7.557], [5.428, 7.898, 9.764], [6.761, 6.951, 9.914], [8.127, 5.916, 12.042], [0.326, 8.301, 8.549], [8.195, 9.878, 10.273], [5.387, 7.601, 8.157], [7.51, 8.94, 7.09], [1.25, 9.721, 13.862], [2.625, 3.774, 15.907], [2.685, 3.723, 7.892], [7.8, 0.941, 7.681], [2.891, 4.767, 12.046], [9.202, 10.196, 5.535], [7.164, 1.842, 11.317], [0.176, 9.542, 5.866], [1.84, 2.357, 15.884], [9.549, 5.746, 5.787], [2.903, 1.646, 11.269], [8.43, 7.544, 11.889], [5.148, 8.707, 5.895], [6.307, 1.23, 8.329], [0.181, 9.492, 7.481], [1.263, 9.655, 12.289], [4.478, 4.78, 11.761], [9.646, 7.915, 9.558], [4.045, 7.254, 10.248], [7.246, 5.544, 9.2], [5.132, 10.328, 6.152], [0.537, 2.182, 14.998], [1.743, 5.409, 5.952], [5.978, 4.854, 8.393], [2.39, 5.264, 13.439], [0.517, 6.892, 7.759], [3.351, 1.809, 9.703], [2.505, 7.439, 10.61], [0.481, 6.482, 6.185], [0.49, 7.967, 5.399], [2.345, 2.781, 5.466], [3.814, 0.568, 5.606], [5.464, 9.313, 10.576], [1.71, 8.286, 9.425], [8.013, 5.063, 10.553], [2.765, 4.144, 6.322], [6.256, 7.944, 6.827], [6.668, 5.757, 12.681], [2.125, 5.845, 10.916], [8.501, 5.274, 8.063], [4.165, 0.9, 11.926], [6.557, 0.323, 5.489], [7.849, 10.387, 6.42], [5.296, 10.198, 11.993], [10.298, 9.389, 11.616], [1.267, 0.123, 5.294], [0.843, 2.439, 9.353], [5.297, 0.058, 7.777], [2.272, 2.344, 8.637], [1.971, 1.234, 7.507], [5.749, 4.013, 7.003], [7.004, 6.656, 6.208], [8.995, 8.68, 10.867], [9.869, 2.354, 22.835], [4.505, 0.526, 19.407], [7.013, 4.065, 19.601], [0.515, 5.86, 19.224], [9.484, 9.484, 17.622], [3.471, 4.103, 23.262], [2.029, 7.602, 21.74], [4.62, 5.851, 22.828], [3.066, 4.117, 18.003], [6.9, 9.296, 17.441], [4.257, 5.734, 17.469], [9.868, 5.853, 22.844], [5.869, 5.852, 21.243], [5.911, 0.601, 23.209], [0.246, 2.321, 19.16], [9.766, 4.28, 19.074], [8.72, 7.605, 23.27], [1.537, 2.284, 17.564], [8.723, 0.61, 23.27], [1.747, 0.605, 19.565], [8.721, 4.102, 23.265], [4.618, 9.349, 22.834], [0.356, 9.348, 19.126], [0.619, 9.347, 21.258], [6.881, 2.391, 17.54], [8.203, 3.992, 17.774], [9.777, 7.388, 18.936], [0.662, 4.105, 23.208], [7.019, 7.681, 19.584], [2.986, 7.478, 15.726], [8.957, 4.515, 16.072], [3.147, 9.35, 21.446], [1.771, 7.636, 19.568], [1.632, 9.396, 17.543], [3.022, 7.596, 17.71], [8.398, 2.355, 21.446], [0.663, 0.604, 23.208], [7.284, 7.604, 21.736], [9.721, 0.592, 19.436], [3.471, 7.602, 23.26], [9.87, 9.353, 22.845], [5.704, 5.863, 19.109], [8.398, 9.356, 21.459], [3.143, 5.852, 21.445], [8.224, 0.621, 17.796], [0.626, 2.352, 21.252], [1.772, 4.052, 19.599], [7.002, 0.58, 19.516], [0.617, 5.856, 21.256], [3.15, 2.351, 21.451], [5.912, 4.108, 23.208], [5.616, 2.354, 19.152], [3.472, 0.6, 23.264], [5.63, 9.317, 19.08], [9.405, 2.259, 17.638], [4.179, 9.412, 17.416], [2.694, 0.945, 15.843], [7.286, 0.605, 21.742], [1.661, 5.837, 17.602], [8.396, 5.855, 21.455], [5.911, 7.598, 23.204], [8.222, 7.724, 17.668], [7.282, 4.105, 21.736], [3.065, 0.559, 17.97], [4.618, 2.352, 22.841], [8.449, 0.51, 15.695], [5.872, 2.358, 21.258], [7.182, 5.884, 17.703], [0.662, 7.604, 23.218], [5.872, 9.348, 21.251], [2.033, 4.101, 21.736], [2.035, 0.601, 21.737], [0.286, 5.958, 15.084], [8.804, 7.553, 15.814], [7.348, 9.106, 14.551], [6.692, 0.556, 12.239], [8.527, 2.755, 14.447], [8.739, 2.11, 11.251], [3.363, 9.462, 14.888], [9.926, 0.802, 10.002], [4.089, 2.352, 17.773], [5.42, 4.086, 14.237], [10.458, 4.354, 10.572], [3.921, 5.457, 15.146], [0.174, 10.414, 15.761], [5.017, 9.309, 13.276], [4.513, 7.58, 19.171], [4.526, 4.162, 19.426]]}, "run_times": ["melt and quench of 2 cells with the learned potential PET-MAD, 64 runs (160 atoms): 1,966 to 6,242 s each on 4 vCPUs (AMD EPYC, Intel Xeon).", "r²SCAN relaxation, 128 runs (160 atoms): 118 to 1,112 s each on 16 vCPUs (AMD EPYC, Intel Xeon).", "HSE06 single point, 4 runs (160 atoms): 519 to 1,405 s each on 16 vCPUs (AMD EPYC, Intel Xeon)."]}